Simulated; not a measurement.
{"formula": "FeCoSn4", "space_group": "I422", "property": "surface energy and work function", "of": {"face": "(1 0 0)", "termination": "2 Sn, with FeCo at 1.07 Å beneath it as cut"}, "method": {"name": "r²SCAN on a slab", "program": "dft", "known_error": "In our r²SCAN tests on four faces of Fe and Ni, work functions were 0.25 to 1.0 eV too low, and Fe's mean surface energy matched measurement; other magnets' are untested."}, "notes": ["The slab was started in the crystal's magnetic order, and no other was tried at the face.", "The surface stress is rough: in our test on one face of a metal, it went from 0.8 to 1.9 N/m with the mesh and the thickness.", "The moments are sizes, for each element's outermost atoms, however deep those lie. Each is within a sphere whose radius is about 0.4 of its atom's shortest bond, so a change in that bond at the face changes the value by that alone.", "The slab is bare and stoichiometric. A learned potential (PET-OMat) chose its cut and starting positions, from which r²SCAN relaxed it. A reconstruction may have been missed, and no other thickness was tried.", "The values leave out spin–orbit coupling.", "The remaining notes are on the crystal's structure and ground state.", "r²SCAN puts the magnetic metals Cr, Fe and Co too low in energy beside many of their compounds, so one that has been made can seem unstable, most of all where that element is among its competing phases. r²SCAN puts grey tin, the reference for Sn, about 0.1 eV per atom too far below white tin, the metal (against the real difference in Mehl et al., arXiv:2010.07168). So a metal's formation energy can be about 0.1 eV too high for each Sn atom, as our fit to measured intermetallics also finds, with a wide scatter. That changes its energy above the hull only where elemental Sn is a competing phase.", "r²SCAN can give a metal moments that are too large, or that the real one lacks, and can choose the wrong order."], "caution": "The crystal's structure or ground state is in some doubt; see the notes after the results.", "values": {"surface_energy_J_per_m2": 0.76, "work_function_eV": 4.36, "tensile_surface_stress_averaged_over_directions_N_per_m": 1.6, "outer_atoms_move_out_from_slab_middle_A": {"Sn": 0.06}, "moment_within_spheres_of_topmost_atoms_μB": {"Co": 0.97, "Fe": 2.65}, "their_moment_within_spheres_in_the_crystal_μB": {"Co": 1.33, "Fe": 2.53}}, "structure": {"cell": {"a": 6.556, "c": 5.312}, "sites": [["Fe", "2a", 0, 0, 0], ["Co", "2b", 0, 0, 0.5], ["Sn", "8j", 0.3375, 0.8375, 0.25]], "relaxed_in": "r²SCAN", "starting_structure": "a calculated one from the Materials Project", "slab": {"atoms": 96, "thickness_A": 13.1, "surface_cell": {"a": 5.31, "b": 26.23, "gamma": 90.0}}}, "ground_state": {"method": "r²SCAN", "program": "dft", "energy_above_hull_meV_per_atom": 213, "magnetic_order": "antiferromagnetic"}, "notes_on_the_results": {"notes": ["The cut breaks 34.5 Sn–Sn (3.11 to 3.49 Å), 11.5 Co–Sn (2.77 to 2.81 Å) and 11.5 Fe–Sn (2.77 to 2.81 Å) bonds per nm², for the two new faces together.", "The remaining notes are on the crystal's structure and ground state.", "In its magnetic order, a distortion shifts atoms by up to 0.02 Å, which is averaged out in the structure that is given."]}, "run_times": {"this_property": ["The learned potential PET-OMat, first guess at the structure, which DFT may not use (24 atoms): 8 s on 4 vCPUs (AMD EPYC).", "The learned potential PET-OMat, screening and relaxations of candidate slabs, 3 runs (at most 96 atoms): from 59 s (1 face) to 2.8 min (8 faces) on 16 vCPUs (AMD EPYC), summing to 4.9 min.", "r²SCAN relaxation in a fixed cell, 6 runs (spin-polarised, cell with vacuum): from 2.7 min (24 atoms, 49 k-points, 5 steps) to 15 min (48 atoms, 28 k-points, 15 steps) on 16 vCPUs (AMD EPYC), summing to 58 min.", "r²SCAN single point, 8 runs (spin-polarised): from 3.1 min (24 atoms, 121 k-points, cell with vacuum) to 13 min (72 atoms, 33 k-points, cell with vacuum) on 16 vCPUs, summing to 57 min.", "r²SCAN single point (24 atoms, 484 k-points, spin-polarised): 10 min on 4 vCPUs (Intel Xeon Platinum 8259CL).", "r²SCAN single point, 2 runs (spin-polarised): 16 s (48 atoms, 264 k-points) and 27 s (24 atoms, 660 k-points) on one H100 GPU.", "Together these used 33 vCPU-hours and 43 s of an H100.", "These runs were for 6 cuts of its faces together."]}}